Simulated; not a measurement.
{"formula": "Mg6AgAu5", "space_group": "Cmmm", "property": "relaxed structure and formation energy", "method": {"name": "r²SCAN", "program": "dft", "known_error": "On alloys and other crystals with few anions or none in our tests, it missed measured formation enthalpies by 0.05 eV per atom and volumes by 1.5% on average. Its competing phases and elements may have used any of our builds. Put on one zero, their energies agreed within 0.13 meV per atom in nine of ten, but about one magnetic run in fifty ended in another state."}, "notes": ["A learned potential took the relaxation's first steps, and DFT finished it. No distortion of lower symmetry was looked for, except any that an order of spins or orbitals brings, so the crystal may be unstable against one.", "The values with spin–orbit coupling rest on a further run, with no atom moved. All the others leave it out.", "The hull is built from a list of measured and predicted phases of these elements, in the same method. Most of those were relaxed by a learned potential and then loosely by DFT, which in a few left the potential's cell as it was.", "In our tests the cohesive energies of 22 transition metals missed by 0.4 eV per atom on average, and a compound carries its elements' errors in proportion.", "The states at the Fermi level are averaged over about 0.1 eV.", "A label such as Mg1 counts that element's sites, in the structure's order.", "The formation energy is relative to hcp Mg, fcc Ag and fcc Au.", "Our list of phases has no other structure of this formula, so none was compared."], "structure": {"cell": {"a": 4.649, "b": 13.975, "c": 6.488}, "sites": [["Mg", "4k", 0, 0, 0.2569], ["Mg", "8n", 0, 0.3312, 0.2494], ["Ag", "2b", 0.5, 0, 0], ["Au", "2c", 0.5, 0, 0.5], ["Au", "4i", 0, 0.1604, 0], ["Au", "4j", 0, 0.1684, 0.5]], "relaxed_in": "r²SCAN", "before_relaxation": {"source": "a calculated one from the Alexandria database", "space_group": "Cmmm", "cell": {"a": 4.647, "b": 13.932, "c": 6.705}, "sites": [["Mg", "4k", 0, 0, 0.257], ["Mg", "8n", 0, 0.3309, 0.2496], ["Ag", "2b", 0.5, 0, 0], ["Au", "2c", 0.5, 0, 0.5], ["Au", "4i", 0, 0.1603, 0], ["Au", "4j", 0, 0.1674, 0.5]]}}, "values": {"formation_energy_eV_per_atom": -0.551, "energy_above_hull_meV_per_atom": 1, "cohesive_energy_eV_per_atom": 3.07, "band_gap_eV": 0.0, "states_at_fermi_level_per_eV_per_atom": 0.26, "unenhanced_sommerfeld_coefficient_mJ_per_K2_per_mol_of_atoms": 0.62, "density_g_per_cm3": 9.76, "volume_Å3_per_atom": 17.56, "magnetic_order": "none", "formation_energy_with_spin_orbit_eV_per_atom": -0.559, "band_gap_with_spin_orbit_eV": 0.0, "states_at_fermi_level_with_spin_orbit_per_eV_per_atom": 0.27, "dimensions_of_bonding": 3, "is_polar": false, "nearest_neighbours_Å": {"Mg–Au": 2.79, "Mg–Ag": 2.86}, "neighbours": {"Mg1": "6 Au (2 at 2.79, 2 at 2.81 and 2 at 2.83 Å), 2 Ag at 2.86 Å and 6 Mg (1 at 3.15, 4 at 3.31 and 1 at 3.33 Å)", "Mg2": "7 Au at 2.80 to 2.88 Å, 1 Ag at 2.86 Å and 6 Mg (1 at 3.24, 3 at 3.25 and 2 at 3.31 Å)", "Ag": "8 Mg at 2.86 Å and 6 Au (4 at 3.23 and 2 at 3.24 Å)", "Au1": "8 Mg (4 at 2.81 and 4 at 2.87 Å), 2 Ag at 3.24 Å and 4 Au at 3.31 Å", "Au2": "8 Mg (2 at 2.79, 4 at 2.83 and 2 at 2.88 Å), 2 Ag at 3.23 Å and 2 Au at 3.25 Å", "Au3": "8 Mg (2 at 2.80, 2 at 2.83 and 4 at 2.84 Å) and 6 Au (2 at 3.25, 2 at 3.26 and 2 at 3.31 Å)"}, "lowest_mixture_of_other_formulas": [{"formula": "MgAu", "space_group": "Pm-3m", "share_of_atoms": 0.5, "formation_energy_eV_per_atom": -0.61, "structure_is_from": "the Materials Project"}, {"formula": "Mg3AgAu2", "space_group": "P-3m1", "share_of_atoms": 0.5, "formation_energy_eV_per_atom": -0.493, "structure_is_from": "Alexandria"}], "energy_above_that_mixture_meV_per_atom": 1}, "notes_on_the_results": {"notes": ["The relaxed crystal is itself among the listed phases, one from Alexandria.", "No lower state came from starting with parallel spins."]}, "run_times": {"relaxation_and_ground_state": ["The learned potential PET-MAD, first guess at the structure, which DFT may not use (12 atoms): 13 s on 4 vCPUs (AMD EPYC).", "r²SCAN single point, 4 runs (12 atoms): from 14 s (48 k-points, spin-polarised) to 22 s (160 k-points, spin-polarised, light settings) on 4 vCPUs (AMD EPYC), summing to 73 s.", "r²SCAN single point (12 atoms, 432 k-points): 10 s on 16 vCPUs (AMD EPYC).", "r²SCAN relaxation, 2 runs (12 atoms, 5 steps): 11 s (200 k-points) and 21 s (432 k-points) on 16 vCPUs (AMD EPYC).", "r²SCAN single point with band energies (12 atoms, 192 k-points, bands at 188 k-points): 13 s on 16 vCPUs (AMD EPYC).", "r²SCAN single point with density of states (12 atoms, 135 k-points, 1,080-point k-mesh for the density of states): 10 s on 16 vCPUs (AMD EPYC).", "r²SCAN+SOC single point with density of states (12 atoms, 135 k-points, 1,080-point k-mesh for the density of states): 47 s on 16 vCPUs (AMD EPYC).", "Together these used 36 vCPU-minutes."]}}